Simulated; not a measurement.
{"formula": "NiZr2Se4", "space_group": "C2/m", "property": "plasma frequency and Fermi velocity", "method": {"name": "r²SCAN", "program": "The DFT code and BoltzTraP2 26.3.1", "known_error": "In our tests on 28 metals, its plasma frequencies missed the measured ones by 13% in the median and were mostly too high, most of all in the magnets Fe and FeSn, at 1.7 and 2.6 times the measured."}, "notes": ["BoltzTraP2 interpolated the bands from 1564 irreducible k-points. The sums over the Fermi surface are at 300 K, without spin–orbit coupling. The plasma frequency is Drude's, unscreened. All electrons are taken to have one mean free path λ, which isn't calculated. Correlations that make electrons heavier are left out.", "These are the figures of the magnetic order that is given, and can change much with that order.", "The remaining notes are on the crystal's structure and ground state.", "Without a U, r²SCAN can turn an insulating sulfide or selenide with moments into a metal, as r²SCAN did GaV₄S₈ in our tests, though most such metals had no gap in HSE06 either.", "r²SCAN can give a metal moments that are too large, or that the real one lacks, and can choose the wrong order."], "caution": "Some of these results are doubtful; see the notes after them.", "values": {"plasma_frequency_eV": 1.33, "rms_fermi_velocity_1e5_m_per_s": 2.42, "resistivity_times_mean_free_path_1e-16_ohm_m2": 74.4, "lowest_plasma_frequency_eV": 0.98, "highest_plasma_frequency_eV": 1.62, "resistivity_times_mean_free_path_along_best_axis_1e-16_ohm_m2": 52.2, "resistivity_times_mean_free_path_along_worst_axis_1e-16_ohm_m2": 138}, "structure": {"cell": {"a": 13.798, "b": 3.725, "c": 6.448, "beta": 117.74}, "sites": [["Ni", "2a", 0, 0, 0], ["Zr", "4i", 0.2545, 0, 0.2494], ["Se", "4i", 0.1144, 0, 0.7871], ["Se", "4i", 0.3838, 0, 0.7197]], "relaxed_in": "r²SCAN", "starting_structure": "a calculated one from the Materials Project"}, "ground_state": {"method": "r²SCAN", "program": "dft", "energy_above_hull_meV_per_atom": 99, "magnetic_order": "antiferromagnetic"}, "notes_on_the_results": {"notes": ["The plasma frequency is 1.62 eV along b, 1.32 at 28° from [101] and 0.98 at 16° from [10−1], with a root mean square of 1.33. On their own k-mesh, these sums have 0.24 states per eV and atom at the Fermi level.", "The resistivity times λ is 52.2 × 10⁻¹⁶ Ω m² along b, 71.8 at 25° from [101] and 138 at 19° from [10−1], with a harmonic mean of 74.4.", "In this method it has few carriers, whose number rests on a slight overlap of the bands, so these figures are only rough.", "The remaining notes are on the crystal's structure and ground state.", "Another structure of this formula, one built by analogy with a form of NiZr₂S₄, in space group Cm, lies 72 meV per atom below the crystal."]}, "run_times": {"this_property": ["r²SCAN single point with band energies, 9 runs (14 atoms, 384 k-points, spin-polarised): from 73 s (bands at 216 k-points) to 4.1 min (bands at 320 k-points) on 16 vCPUs (Intel Xeon), summing to 23 min.", "BoltzTraP2, band interpolation and Boltzmann transport, 4 runs (14 atoms, 10 bands): from 3 s (88 irreducible k-points) to 9 s (1,564 irreducible k-points) on 4 vCPUs (Intel Xeon), summing to 19 s.", "Together these used 6.1 vCPU-hours."]}}